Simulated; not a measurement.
{"formula": "SrSnTa2O7", "space_group": "I-4m2", "property": "Seebeck coefficient against doping and temperature", "of": {"carriers": "electrons"}, "method": {"name": "Boltzmann equation at a constant relaxation time, on HSE06's bands with spin–orbit coupling, as our own script fitted them to its levels and r²SCAN's", "program": "The DFT code and BoltzTraP2 26.3.1", "known_error": "In our tests on 16 doped crystals with gaps under 1 eV in r²SCAN, it missed 66 measured coefficients by 20 μV/K in the median, and nine in ten by under 70. Our checks add no k-points between the lines that a note describes, so a value can occasionally be off by several times what they show, above all where many bands cross near an edge, as in a supercell."}, "notes": ["Each mass is that of one parabolic band with as many electrons and the same conductivity or Seebeck coefficient.", "While one sign of carrier conducts, the coefficient depends on how the relaxation time changes with energy, and not on its length. The second set of values has scattering in proportion to the density of states, which in doped crystals missed measurements by more, nearly always falling short, and sometimes had the wrong sign.", "The highest power factor is sought among the dopings of 10¹⁷ to 10²¹ per cm³ that give the coefficient the carriers' own sign, and leave the Fermi level within 0.5 eV of the gap.", "Doping only moves the Fermi level in the static crystal's bands, which is crude at 10²¹ per cm³. Phonon drag and polarons are left out, and whether the crystal can be so doped or so heated isn't calculated."], "caution": "Some of these results are doubtful; see the notes after them.", "values": {"net_doping_per_cm3": [1e+18, 1e+19, 1e+20, 1e+21], "seebeck_coefficient_microvolt_per_K": {"300 K": [-470, -272, -92, -18], "600 K": [-547, -350, -164, -36], "900 K": [-597, -400, -209, -53]}, "seebeck_coefficient_with_scattering_by_density_of_states_microvolt_per_K": {"300 K": [-461, -262, -64, -14], "600 K": [-514, -316, -122, -28], "900 K": [-557, -359, -168, -39]}, "seebeck_coefficient_by_axis_microvolt_per_K": {"a": {"300 K": [-470, -272, -92, -18], "600 K": [-547, -350, -164, -36], "900 K": [-597, -400, -209, -52]}, "c": {"300 K": [null, null, null, null], "600 K": [null, null, null, null], "900 K": [null, null, null, null]}}, "conductivity_over_relaxation_time_1e18_per_ohm_m_s": {"300 K": [0.062, 0.62, 6.0, 51], "600 K": [0.06, 0.6, 5.9, 50], "900 K": [0.058, 0.58, 5.7, 49]}, "conductivity_over_relaxation_time_by_axis_1e18_per_ohm_m_s": {"a": {"300 K": [0.093, 0.93, 9.1, 76], "600 K": [0.09, 0.9, 8.8, 75], "900 K": [0.087, 0.87, 8.6, 74]}, "c": {"300 K": [null, null, null, null], "600 K": [null, null, null, null], "900 K": [null, null, null, null]}}, "undoped_seebeck_coefficient_microvolt_per_K": {"600 K": -495, "900 K": -354}, "undoped_seebeck_coefficient_with_scattering_by_density_of_states_microvolt_per_K": {"600 K": -791, "900 K": -514}, "undoped_seebeck_coefficient_by_axis_microvolt_per_K": {"a": {"600 K": -495, "900 K": -354}, "c": {"600 K": null, "900 K": null}}, "undoped_conductivity_over_relaxation_time_1e18_per_ohm_m_s": {"600 K": 2.2e-05, "900 K": 0.0025}, "undoped_conductivity_over_relaxation_time_by_axis_1e18_per_ohm_m_s": {"a": {"600 K": 3.3e-05, "900 K": 0.0037}, "c": {"600 K": null, "900 K": null}}, "undoped_carriers_of_each_sign_per_cm3": {"600 K": 250000000000000.0, "900 K": 3e+16}, "fermi_level_above_the_conduction_band_bottom_eV": {"300 K": [-0.09, -0.02, 0.08, 0.45], "600 K": [-0.21, -0.09, 0.06, 0.44], "900 K": [-0.36, -0.18, 0.02, 0.44]}, "conductivity_mass_in_electron_masses": {"300 K": [0.46, 0.46, 0.47, 0.56], "600 K": [0.47, 0.47, 0.48, 0.56], "900 K": [0.48, 0.48, 0.49, 0.57]}, "seebeck_mass_in_electron_masses": {"300 K": [0.83, 0.81, 0.7, 0.6], "600 K": [0.76, 0.76, 0.75, 0.6], "900 K": [0.75, 0.75, 0.74, 0.59]}, "highest_power_factor_over_relaxation_time_1e10_W_per_m_K2_s": {"300 K": 6.0, "600 K": 16, "900 K": 28}, "doping_at_that_power_factor_per_cm3": {"300 K": 4e+19, "600 K": 2e+20, "900 K": 2e+20}, "seebeck_coefficient_at_that_power_factor_microvolt_per_K": {"300 K": -162, "600 K": -126, "900 K": -148}, "gap_of_these_bands_eV": 1.33}, "structure": {"cell": {"a": 3.952, "c": 20.946}, "sites": [["Sr", "2a", 0, 0, 0], ["Sn", "2c", 0, 0.5, 0.25], ["Ta", "4e", 0, 0, 0.4007], ["O", "2b", 0, 0, 0.5], ["O", "4e", 0, 0, 0.3099], ["O", "4f", 0, 0.5, 0.0915], ["O", "4f", 0, 0.5, 0.5879]], "relaxed_in": "r²SCAN", "starting_structure": "a calculated one from the Alexandria database"}, "ground_state": {"method": "r²SCAN", "program": "dft", "energy_above_hull_meV_per_atom": 126, "magnetic_order": "none"}, "notes_on_the_results": {"notes": ["The bands are r²SCAN's, corrected by a fit to HSE06's own levels at 46 k-points. Near the edges the fit misses a point that is left out of it by about 1 meV, on average.", "The bands have a gap of 1.33 eV, against a gap of 0.74 eV in r²SCAN with spin–orbit coupling.", "Within 0.3 eV of their bottom, the conduction bands have minima at Γ (one valley) and at the zone-boundary point k = (0, 0, 1) (one valley, 0.14 eV higher). Here k is in the reciprocal axes of the conventional cell. Valleys with a barrier of under 15 meV between them count as one. Where two bands cross, the interpolation can make the crossing look like a valley.", "The sums count the calculated bands' states within 1.2 eV of the band edges, with BoltzTraP2's limit on the Fermi function's argument (fd._FD_XMAX) set to 60. For the second set, our script finds the mean squared velocity at each energy in bins of 0.005 meV, on up to eight randomly shifted k-meshes.", "BoltzTraP2 interpolated the bands from 331 k-points that symmetry leaves distinct, and misses further points near the edges by about 1 meV. The crystal's lattice planes lie up to 10.5 Å apart, so each k-point near a band edge was put on a line of 16 across the zone, at right angles to those planes. As a check, the sums were repeated with lines of half as many, and with a Fourier series that is smoother from one line to the next, each time with other random shifts. That changes the given tables of Seebeck coefficients and conductivities by 5% or less, with a coefficient's size taken as at least 86 μV/K and at most 500. Any that it changes by over 5%, or doesn't give, is null, as is an axis's coefficient wherever its conductivity is. So is any mass or power factor that rests on one, or itself changes by over 10%, or whose best doping isn't settled. The values along an axis are null wherever it conducts under 2% as well as the best, since the fit's errors of a few meV can exceed the bands' own dispersion along it.", "The undoped values hang on the gap, and the coefficient above all on the assumption that electrons and holes have the same relaxation time. At 600 and 900 K they hold only for a perfect crystal, since a real one's defects can outnumber so few carriers. At 300 K so few carriers cross the gap that they aren't given.", "The values without an axis are for grains of all orientations side by side. It can conduct under 5% as well along c as it does at best, so the coefficient there is of little use, and a few carriers of the other sign can set it.", "The remaining notes are on the crystal's structure and ground state.", "At its size, the gap in r²SCAN is typically 20 to 40% too narrow, by our tests, and can be under half the real one."]}, "run_times": {"this_property": ["r²SCAN+SOC single point with band energies, 5 runs (11 atoms, 128 k-points): from 8 s (bands at 6 k-points) to 27 s (bands at 84 k-points) on 16 vCPUs (Intel Xeon), summing to 87 s.", "Gaussian-process model of a hybrid's correction to the bands, 3 runs: 1 s each on 4 vCPUs (Intel Xeon), summing to 3 s.", "HSE06+SOC single point with band energies, 2 runs (11 atoms, 25 k-points, light settings): 2.2 min (bands at 18 k-points) and 3.2 min (bands at 22 k-points) on 16 vCPUs (Intel Xeon).", "r²SCAN+SOC single point with band energies, 2 runs (11 atoms, 128 k-points): 59 s (bands at 96 k-points) and 60 s (bands at 97 k-points) on 16 vCPUs (Intel Xeon).", "BoltzTraP2, band interpolation and Boltzmann transport, 3 runs (11 atoms, 10 bands): from 11 s (188 irreducible k-points) to 16 s (331 irreducible k-points) on 4 vCPUs (AMD EPYC), summing to 38 s.", "BoltzTraP2, band interpolation and search for valleys (11 atoms, 10 bands, 144 irreducible k-points): 3 s on 4 vCPUs (AMD EPYC).", "Together these used 2.4 vCPU-hours."]}}